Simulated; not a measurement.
{"formula": "Ag2Au7Zn2", "space_group": "P-1", "property": "orbital make-up of the electronic states", "method": {"name": "r²SCAN, with Löwdin's projections of the states", "program": "our DFT code", "known_error": "In our tests on 61 crystals, our DFT code and VASP agreed within 0.05 eV on a centre and 1 point on a share nine times in ten, but another choice of orbitals often changes a share by 10 to 60% of itself, and typically moves a centre by 0.1 eV, or by 0.3 for an early metal's d and 0.7 for a metal's p."}, "notes": ["Our DFT code projects the states on free atoms' orbitals, made orthogonal by Löwdin's method, and our own script averages over energy, so counts and shares are approximate.", "A shell's centre is the mean energy of the middle 80% of its filled states, over all its element's atoms, and its marks are the means around their 10% and 90% points. Its count includes its share of the bonds, so a formally empty shell has one too.", "In our tests against measurement (in arXiv:1505.05245 and arXiv:2007.11150), r²SCAN put the d states of Zn and Cd 1.6 to 3.2 eV too high.", "Energies are from the Fermi level, and states are counted down to −12 eV, or −17 for Zn 3d. A shell may have gaps between its marks, so its centre is a mean and needn't be a level. Weight in a distant band can pull a mark far out, and the centre too.", "Densities of states are of both spins, and are converged to about 5%, except beside narrow peaks and in dips. Those at the Fermi level are averaged over about 0.1 eV, so beside a steep edge they take in its tail.", "These states are calculated without spin–orbit coupling, which would split Au 5d."], "caution": "Some of these results are doubtful; see the notes after them.", "values": {"filled_shells": {"Ag 4d": {"electrons_per_atom": 9.9, "centre_eV": -4.87, "lower_mark_eV": -6.4, "upper_mark_eV": -3.1}, "Au 5d": {"electrons_per_atom": 9.8, "centre_eV": -4.44, "lower_mark_eV": -6.4, "upper_mark_eV": -2.7}, "Zn 3d": {"electrons_per_atom": 10.0, "centre_eV": -7.69, "lower_mark_eV": -7.9, "upper_mark_eV": -6.7}}, "states_at_the_fermi_level_per_eV_per_atom": 0.26, "mean_states_per_eV_per_atom_in_ranges_from_the_fermi_level": {"−1.5 to 0 eV": 0.27, "−0.3 to 0 eV": 0.28, "0 to 0.3 eV": 0.25, "0 to 1.5 eV": 0.25}, "shares_at_the_fermi_level_percent": {"Au 5d": 17, "Ag 4d": 3, "the rest": 80}, "states_at_the_fermi_level_per_eV_per_atom_of_its_element": {"Ag 4d": 0.039, "Au 5d": 0.071, "Zn 3d": 0.004}}, "structure": {"cell": {"a": 5.219, "b": 5.557, "c": 7.347, "alpha": 110.06, "beta": 101.03, "gamma": 98.86}, "sites": [["Ag", "2i", 0.297, 0.0536, 0.3813], ["Au", "1a", 0, 0, 0], ["Au", "2i", 0.1734, 0.7668, 0.6429], ["Au", "2i", 0.3159, 0.5114, 0.2861], ["Au", "2i", 0.4605, 0.7611, 0.0261], ["Zn", "2i", 0.1525, 0.3252, 0.7308]], "relaxed_in": "r²SCAN", "starting_structure": "a calculated one from the Alexandria database"}, "ground_state": {"method": "r²SCAN", "program": "our DFT code", "energy_above_hull_meV_per_atom": 57, "magnetic_order": "none"}, "notes_on_the_results": {"notes": ["Within 1.5 eV of the Fermi level the density of states, per eV and atom and averaged over about 0.1 eV, is highest (0.28) at −0.15 eV. Within 1.5 eV of the Fermi level it is lowest (0.23) at +1.05 eV.", "The rest of the states lies in shells that aren't named, such as most elements' outer s, or in no orbital, as between the atoms. At the Fermi level it is so large that the named shells are a poor description. Most metals' empty p shells aren't projected on, so their neighbours' counts and shares take in part of that weight."]}, "run_times": {"this_property": ["Our DFT code, r²SCAN single point with density of states (11 atoms, 294 k-points, 1,690-point k-mesh for the density of states): 2.8 min on 16 vCPUs (Intel Xeon)."]}}